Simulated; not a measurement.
{"what": "Modifying a surface, as before an etch: H replaced by Cl, on Si(110), with one H on each top Si atom", "coverage": "1 exchange in the cell, which is 0.8 per nm², or 1/6 for each (1×1) cell of the unreconstructed face", "series": "The coverage changes, through 1, 3, 6, 9 and 12 in the cell.", "method": "Plane-wave PAW DFT in our DFT code, with a smooth cutoff centred on 570 eV, a Γ-centred 3×3 mesh, a dipole correction, and Gaussian smearing of 0.02 eV, extrapolated to zero. Slabs and gases were relaxed in r²SCAN+rVV10. RPBE, rev-vdW-DF2 and HSE06 are single points on the r²SCAN+rVV10 structures and lattice, and of those only rev-vdW-DF2 has dispersion. The cell keeps the untreated lattice, so a modified layer can be strained. Energies have no zero-point, thermal or spin–orbit terms, and none is a barrier. Each slab's energy had a search for lower electronic states, spin-polarised ones included (a lighter one in HSE06). Each gas is the lowest of a few shapes, in each functional's own lowest spin, which needn't be the measured ground state.", "starting_surface": "H₂₄Si₆₀, over 125.4 Å². The slab was cut from the bulk crystal, with 5 atomic layers and an H-capped back. The lowest layer and its H are held.", "search": "Basin hopping with short anneals, on the learned potentials PET-MAD-XS and PET-MAD-S (1.6), which have no spin, tried 4,726 structures, with the added atoms on the surface, in its bonds and beneath it. The lowest structures on like materials and with other added elements were also tried here, first on a learned potential. The surface's own atoms could move, but none was added or lost beyond the exchange, which fixes only the net composition. A structure didn't count if a molecule had come off (but for a hydride that hydrogen bonds hold), if two like added atoms had bonded, if one lay among the held atoms, or if it stood over 6 Å above the starting top. DFT calculated 2 of them and relaxed 2, with PET-MAD-S choosing the optimiser's steps. The lowest in this cell needn't be the real surface's form, nor one that it can reach.", "known_errors": "This kind's check against measurements passed for structures, and missed for energies and levels. In r²SCAN+rVV10, 25 bond lengths of adatoms on metals, Si and Ge were off by a mean 1.3% (0.03 Å), and the commonest site was right in all 30 layers, though for I on Ni(100) the lowest structure was a rebuilt one, and not the measured overlayer. It overbound H, O, Cl and I on metals by a mean 12% of the bond to the free atom (0.41 eV in 14 cases, against a mark of 8%), and by 28% in the four with a halogen. On those 14, rev-vdW-DF2 erred by 12% and RPBE by 5%. They take the lowest calculated coverage, which can be below the measured one. In r²SCAN+rVV10, eight changes of a work function, ionisation energy or electron affinity were off by a mean 38% (0.51 eV, against a mark of 25%), and 11 of 12 measured signs were right. The largest error was 87% (2.6 eV), for O on diamond, where the search found a rebuilt layer that the real surface needn't have. No binding energy was checked on a semiconductor. Against nine measured enthalpies of reactions among main-group gases, the bare electronic energies were off by a mean 2% (0.16 eV) in r²SCAN+rVV10, 8% in RPBE, 5% in rev-vdW-DF2 and 2% in HSE06. Against four of tungsten's fluorides, which also lack spin–orbit coupling, r²SCAN+rVV10 overbound by a mean 7% (0.9 eV). Removal energies haven't been checked against measurements, and aren't etch rates. They can jump by several eV between coverages, with how well the hole heals. Of about 1,600 whose remaining atoms another calculation also reached, a fifth were over 10% lower with the rest in its lowest known form. RPBE's removal energies can be far below the others'. In one test each on Si, TiN and HfO₂, relaxing the slabs in RPBE at its own volume raised them by 1, 5 and 19% (up to 0.65 eV), which closed under a fifth of that difference. A second search, twice as hard and from another seed, ended over 0.05 eV a cell above or below the first in 3 of 78 plain overlayers, and in 33 of 76 rebuilt layers. Those 33 differed by a median 3% of the mean reaction energy (0.04 eV), and four by over 10%. On the same structures and one k-point, VASP differed from our DFT code by a mean 0.7% in both 173 reaction energies (0.01 eV) and 100 removal energies (0.03 eV).", "lowest_structure_in_r²SCAN+rVV10": "The added atoms lie on the surface, and break none of its back bonds.", "reaction_energies_eV (negative is downhill)": [{"reaction": "H(surface) + HCl(g) → Cl(surface) + H₂(g)", "mean_from_the_starting_surface": {"r²SCAN+rVV10": -0.84, "RPBE": -0.56, "rev-vdW-DF2": -0.84, "HSE06": -0.61}, "methods_on_its_sign": "they agree"}, {"reaction": "H(surface) + 1/2 Cl₂(g) → Cl(surface) + 1/2 H₂(g)", "mean_from_the_starting_surface": {"r²SCAN+rVV10": -1.8, "RPBE": -1.46, "rev-vdW-DF2": -1.7, "HSE06": -1.59}, "methods_on_its_sign": "they agree"}], "taking_off_an_atom": {"about": "The energy to take one atom of the surface into the gas, alone or with ligands from within 5 Å. PET-MAD-S ranked up to 12 unlike atoms that have enough within that reach, mostly with only their own and the nearest others, and DFT relaxed what the easiest of those left behind. That had no further search, so each value is an upper bound on its reaction's energy in this cell. A lone atom was taken from a modified site. Bonds and moves are net changes, since a like atom can drop into the hole. Only these products were tried.", "from_this_surface": [{"leaves_as": "SiCl(g)", "its_unpaired_electrons_in_r²SCAN+rVV10": 1, "energy_eV": {"r²SCAN+rVV10": 5.72, "RPBE": 4.53, "rev-vdW-DF2": 5.22, "HSE06": 5.48}, "methods_on_the_sign": "they agree", "bonds_cut": {"Si–Si": 3}, "net_bonds_gained_by_the_rest": {"Si–Si": 2}, "its_ligands": "It had 1 of its 1 ligand already.", "atoms_tried": 5, "largest_move_of_the_rest_Å": 1.31, "doubts": ["Some of these results are doubtful; see the notes after them."], "notes_on_the_results": {"doubts": ["It has little or no gap in r²SCAN+rVV10, and the mesh was chosen for a slab with one."]}}], "from_the_starting_surface": [{"leaves_as": "SiH(g)", "its_unpaired_electrons_in_r²SCAN+rVV10": 1, "energy_eV": {"r²SCAN+rVV10": 6.34, "RPBE": 5.36, "rev-vdW-DF2": 5.85, "HSE06": 6.21}, "methods_on_the_sign": "they agree", "bonds_cut": {"Si–Si": 3}, "net_bonds_gained_by_the_rest": {"Si–Si": 2}, "its_ligands": "It had 1 of its 1 ligand already.", "atoms_tried": 2, "largest_move_of_the_rest_Å": 1.29, "doubts": ["Some of these results are doubtful; see the notes after them."], "notes_on_the_results": {"doubts": ["It has little or no gap in r²SCAN+rVV10, and the mesh was chosen for a slab with one."]}}]}, "the_modified_layer": {"about": "All in r²SCAN+rVV10, as means over each group. For the surface's own atoms, two numbers are the values before and after the modification. Bonds are judged by distance. A back bond joins two of the starting surface's atoms, other than H and terminal groups, and counts as broken once it's 25% longer or another atom has gone into it. ICOHP (more negative for a stronger covalent bond, and not a bond energy) and the bond order ICOBI come from our DFT code's own, still provisional projection, and compare only between bonds of the same elements. Bader's charges are left out where their basins are in doubt. Löwdin's depend on the projection, and show only trends.", "added_atoms": [{"atoms": "1 Cl, bonded to 1 Si", "height_over_those_Å": 1.76, "Bader_charge_e": -0.78, "Löwdin_charge_e": -0.25, "Cl–Si": {"length_Å": 2.092, "ICOHP_eV": -6.68, "ICOBI": 0.85}}], "lowest_and_highest_added_atom_over_the_starting_top_Å": [0.52, 0.52], "mean_distance_to_the_nearest_like_added_atom_Å": {"Cl": 10.87}, "the_surface's_atoms": [{"atoms": "1 Si, bonded to 1 Cl of the added atoms", "rise_Å": -0.03, "Bader_charge_e": [0.67, 0.53], "change_of_Löwdin_charge_e": 0.23, "back_bonds_an_atom": {"before": 3.0, "kept": 3.0}, "kept_back_bonds": {"to": "Si", "length_Å": [2.346, 2.344], "ICOHP_eV": [-5.56, -5.57], "ICOBI": [0.951, 0.92]}}], "broken_back_bonds_in_the_cell": 0}, "levels_eV": {"about": "The edges are the highest filled and lowest empty levels on the mesh, from the vacuum over the top face. The whole slab's are often states of its untreated back, so the upper half's take only levels with a third or more of their weight above about the starting slab's middle, and can jump by 1 eV or more as a level crosses that share. They are a thin slab's, which may be surface states, and aren't the bulk's ionisation energy or electron affinity.", "edges": {"r²SCAN+rVV10": {"before": {"whole_slab": [-4.82, -3.59], "upper_half": [-4.82, -3.59]}, "after": {"whole_slab": [-4.99, -3.76], "upper_half": [-4.99, -3.76]}}, "HSE06": {"before": {"whole_slab": [-5.05, -3.4], "upper_half": [-5.05, -3.4]}, "after": {"whole_slab": [-5.23, -3.59], "upper_half": [-5.23, -3.59]}}}, "rise_of_the_vacuum_level_over_the_held_atoms'_potential": {"r²SCAN+rVV10": 0.17, "RPBE": 0.16, "rev-vdW-DF2": 0.17, "HSE06": 0.18}}, "other_structures": {"others_that_r²SCAN+rVV10_relaxed_to_within_0.01_to_0.2_eV_a_cell": 0, "some_with_other_sites_or_bonds (which needn't be the next lowest)": [{"r²SCAN+rVV10_energy_above_this_one_eV_a_cell": 1.13, "added_atoms": "1 Cl bonded to 1 Si. Broken bonds of the surface's own: 1. New ones: 1."}]}, "structure": {"about": "Relaxed in r²SCAN+rVV10, in Cartesian Å, and without its 48 deepest atoms.", "cell": [[11.531, 0.0, 0.0], [0.0, 10.872, 0.0], [0.0, 0.0, 30.0]], "added": ["Cl 7.69 6.50 12.61"], "others": ["H 9.66 8.69 12.11", "H 5.71 8.69 12.11", "H 3.86 6.29 12.10", "H 11.52 6.29 12.10", "H 1.92 8.66 12.09", "H 7.69 0.88 12.09", "H 1.92 3.21 12.09", "H 5.77 3.20 12.08", "H 9.61 3.20 12.08", "H 0.02 0.89 12.08", "H 3.83 0.89 12.08", "Si 5.76 9.54 10.89", "Si 9.62 9.54 10.89", "Si 7.69 10.87 10.89", "Si 3.85 5.43 10.88", "Si 0.00 5.43 10.88", "Si 1.92 4.09 10.88", "Si 1.92 9.53 10.87", "Si 3.84 0.01 10.87", "Si 0.01 0.01 10.87", "Si 5.75 4.06 10.87", "Si 9.63 4.06 10.87", "Si 7.69 5.37 10.85", "Si 5.76 8.16 8.98", "Si 9.62 8.16 8.98", "Si 7.69 6.80 8.98", "Si 0.00 6.80 8.97", "Si 3.85 6.80 8.97", "Si 1.92 8.16 8.97", "Si 7.69 1.35 8.97", "Si 1.92 2.73 8.96", "Si 3.84 1.36 8.95", "Si 0.01 1.36 8.95", "Si 5.77 2.71 8.95", "Si 9.61 2.71 8.95"]}, "run_times": ["r²SCAN+rVV10 relaxation of the starting surface in our DFT code, with other functionals' single points (84 atoms): 344 s on 16 vCPUs (AMD EPYC).", "r²SCAN+rVV10 relaxations of a gas in our DFT code, with other functionals' single points, 5 runs (2 atoms): 29 to 682 s each on 8 vCPUs (AMD EPYC).", "relaxations with the treatment undone, on the learned potential PET-MAD-S (1.6): 186 s on 16 vCPUs (AMD EPYC 9755).", "r²SCAN+rVV10 relaxations of the surfaces that products leave behind, in our DFT code, with other functionals' single points, 2 runs (82 atoms): 886 to 1,851 s each on 16 vCPUs (AMD EPYC, Intel Xeon 6975P-C).", "HSE06 single points in our DFT code, from r²SCAN+rVV10's states, 2 runs (84 atoms): 1,144 to 1,865 s each on 32 vCPUs (AMD EPYC 9755, Intel Xeon).", "a look for atoms to remove, on the learned potential PET-MAD-S (1.6), 2 runs: 26 to 29 s each on 16 vCPUs (Intel Xeon).", "basin hopping on the learned potentials PET-MAD-XS and PET-MAD-S (1.6), 2 runs (84 atoms): 748 to 797 s each on 16 vCPUs (Intel Xeon).", "r²SCAN+rVV10 relaxations of a coverage's candidates in our DFT code, with other functionals' single points (84 atoms): 882 s on 16 vCPUs (Intel Xeon).", "relaxations with a learned potential, and not DFT, 2 runs (84 atoms): 1 s each on one shared H100."]}